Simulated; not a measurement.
{"formula": "PaPu4O10", "space_group": "I4/m", "property": "magnetic ground state among collinear orders", "method": {"name": "r²SCAN+U (U = 1 eV on Pu)", "program": "dft", "known_error": "Our tests don't give its error for the magnetic order of a compound of Np or Pu, and it can choose the wrong order, or give one to a crystal that really has none."}, "notes": ["The moments are spins alone, and a site's is that within a sphere whose radius is about 0.4 of its atom's shortest bond.", "A label such as O1 counts that element's sites, in the structure's order.", "The values with spin–orbit coupling rest on a further run, with no atom moved and the spins started along c. All the others leave it out. A small change in an actinide's spin doesn't show that the coupling matters little.", "The polarisation is averaged over about 0.1 eV.", "Few compounds of Pa have been made, so a missing competing phase is likelier than usual.", "The moments on plutonium are the spins alone, without the orbital moment, which opposes the spin and is usually as large or larger. The real moments on plutonium, and their order, may be quite different, or they may vanish."], "caution": "Some of these results are doubtful; see the notes after them.", "structure": {"cell": {"a": 8.591, "c": 5.413}, "sites": [["Pa", "2a", 0, 0, 0], ["Pu", "8h", 0.1992, 0.4007, 0], ["O", "4d", 0, 0.5, 0.25], ["O", "16i", 0.099, 0.1946, 0.2453]], "relaxed_in": "r²SCAN+U (U = 1 eV on Pu)", "starting_structure": "a calculated one from the Alexandria database"}, "values": {"magnetic_order": "ferromagnetic", "kind_of_order_is_decided_in_this_method": false, "net_moment_μB_per_formula_unit": 17.0, "magnetisation_T": 0.99, "site_moments_μB": {"Pa": 0.06, "Pu": [3.92, 3.79], "O1": -0.04, "O2": -0.03}, "spin_polarisation_at_fermi_level_percent": 100, "whole_band_gap_of_the_insulating_spin_eV": 3.81, "with_spin_orbit": {"sizes_of_spin_moments_μB": {"Pu": 3.69}, "net_spin_moment_μB_per_formula_unit": 16.39}, "without_it_on_the_same_k_points": {"sizes_of_spin_moments_μB": {"Pu": {"from": 3.79, "to": 3.92}}, "net_spin_moment_μB_per_formula_unit": 17.0}, "list_of_orders": [{"order": "parallel spins", "energy_meV_per_magnetic_atom": 0}, {"order": "spins opposed in 2/9 of the Pu–Pu pairs at 3.84 Å", "energy_meV_per_magnetic_atom": 3.4}, {"order": "spins opposed in 4/9 of the Pu–Pu pairs at 3.84 Å", "energy_meV_per_magnetic_atom": 9.3}, {"order": "spins opposed in 39% of the Pu–Pu pairs at 3.84 Å", "energy_meV_per_magnetic_atom": 9.8}]}, "ground_state": {"method": "r²SCAN+U", "program": "dft", "energy_above_hull_meV_per_atom": 1}, "notes_on_the_results": {"notes": ["By their coarse meshes of k-points, the list's energies can be several meV off.", "The magnetic order is undecided, since the lowest states are too close to rank with confidence. One of them has opposed spins and no net moment, and the values are for another.", "This is the lowest state found from 33 collinear starts. The list's distances and energies, per Pu, are from rougher runs with fewer k-points, on the structure relaxed from parallel spins. With the two compared states relaxed and with the full k-points, the best other state lies 2.3 meV per Pu higher. The list leaves out further states, from +11.6 up.", "An order of the f orbitals strains the crystal by up to 0.3% and shifts atoms by up to 0.02 Å, which is averaged out in the structure that is given. Before that averaging, half of Pu has 8 O at 2.32 to 2.40 Å and half has 8 O (2 at 2.35, 4 at 2.37 and 2 at 2.38 Å).", "The electrons with a U may settle in several states, and this is the lowest that a search found in this cell. The orbitals with a U have less symmetry than the starting structure, and the atoms were free to follow.", "The ground state's Fermi level lies about 0.2 eV above a gap of about 0.9 eV, with 1 electron between them for every 15 atoms. It is a half-metal, with its gap in the minority spin. r²SCAN puts the filled 5f levels of protactinium too high and the empty ones too low, which can close a gap, and then makes its magnetic order and spin polarisation unreliable. Such salts are usually insulators, so the real crystal may well have a gap."]}}